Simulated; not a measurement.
{"formula": "BaCo2Sn2O7", "space_group": "C2/m", "property": "altermagnetism and spin splitting", "method": {"name": "r²SCAN+U (U = 2.3 eV on Co)", "program": "dft", "known_error": "Its classing of a given order agreed with a second analysis for all 137 antiferromagnets in our tests, so it is as sure as the calculated order and structure."}, "notes": ["The values leave out spin–orbit coupling.", "The remaining notes are on the crystal's structure and ground state.", "In our tests on oxides, the gap in r²SCAN with a U missed measured ones by 0.5 eV on average, and was about as often too wide as too narrow.", "r²SCAN+U can choose the wrong magnetic order, or give one to a crystal that really has none.", "With a U, an order of the d orbitals can distort a crystal far more than it really does."], "structure": {"cell": {"a": 5.888, "b": 5.899, "c": 9.079, "beta": 108.89}, "sites": [["Ba", "2a", 0, 0, 0], ["Co", "4h", 0, 0.2476, 0.5], ["Sn", "4i", 0.3827, 0, 0.7651], ["O", "2b", 0, 0.5, 0], ["O", "4i", 0.2668, 0, 0.5269], ["O", "8j", 0.1266, 0.2485, 0.7565]], "relaxed_in": "r²SCAN+U (U = 2.3 eV on Co)", "starting_structure": "a calculated one from the Alexandria database"}, "values": {"is_altermagnet": false, "largest_spin_moment_within_a_sphere_μB": 2.59}, "ground_state": {"method": "r²SCAN+U", "program": "dft", "energy_above_hull_meV_per_atom": 49, "magnetic_order": "antiferromagnetic"}, "notes_on_the_results": {"notes": ["In the calculated order, spins are parallel out to 2.92 Å, and opposed in all of the Co–Co pairs at 2.94 Å and in none at 2.98 Å. The real crystal's pattern can be another.", "It isn't an altermagnet, since a translation takes one spin's atoms to the other's, which makes the two spins' bands the same at every k-point. None of the orders that were searched is one.", "The remaining notes are on the crystal's structure and ground state.", "The crystal's structure is within 0.1 Å of space group I4/mmm.", "The crystal's relaxation began in space group I4/mmm with 12 atoms in the primitive cell, and didn't keep that symmetry."]}}